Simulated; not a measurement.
{"formula": "PdCu5", "space_group": "Amm2", "property": "plasma frequency and Fermi velocity", "method": {"name": "r²SCAN", "program": "The DFT code and BoltzTraP2 26.3.1", "known_error": "In our tests on 28 metals, its plasma frequencies missed the measured ones by 13% in the median and were mostly too high, most of all in the magnets Fe and FeSn, at 1.7 and 2.6 times the measured."}, "notes": ["BoltzTraP2 interpolated the bands from 465 irreducible k-points. The sums over the Fermi surface are at 300 K, without spin–orbit coupling. The plasma frequency is Drude's, unscreened. All electrons are taken to have one mean free path λ, which isn't calculated. Correlations that make electrons heavier are left out."], "caution": "The crystal's structure or ground state is in some doubt; see the notes after the results.", "structure": {"cell": {"a": 4.195, "b": 2.655, "c": 13.074}, "sites": [["Pd", "2a", 0, 0, 0], ["Cu", "2a", 0, 0, 0.3291], ["Cu", "2a", 0, 0, 0.6706], ["Cu", "2b", 0.5, 0, 0.2162], ["Cu", "2b", 0.5, 0, 0.5528], ["Cu", "2b", 0.5, 0, 0.8799]], "relaxed_in": "r²SCAN", "starting_structure": "a calculated one from the Alexandria database"}, "values": {"plasma_frequency_eV": 6.87, "rms_fermi_velocity_1e5_m_per_s": 8.47, "resistivity_times_mean_free_path_1e-16_ohm_m2": 9.16, "lowest_plasma_frequency_eV": 6.65, "highest_plasma_frequency_eV": 7.05, "resistivity_times_mean_free_path_along_best_axis_1e-16_ohm_m2": 8.9, "resistivity_times_mean_free_path_along_worst_axis_1e-16_ohm_m2": 9.65}, "ground_state": {"method": "r²SCAN", "program": "dft", "energy_above_hull_meV_per_atom": 37, "magnetic_order": "none"}, "notes_on_the_results": {"notes": ["The plasma frequency is 7.05 eV along c, 6.91 along a and 6.65 along b, with a root mean square of 6.87. On their own k-mesh, these sums have 0.31 states per eV and atom at the Fermi level.", "The resistivity times λ is 8.90 × 10⁻¹⁶ Ω m² along c, 8.97 along b and 9.65 along a, with a harmonic mean of 9.16.", "The remaining notes are on the crystal's structure and ground state.", "Another structure of this formula, one from Alexandria in space group Cmmm, lies 31 meV per atom below the crystal."]}, "run_times": {"this_property": ["r²SCAN single point with band energies, 2 runs (6 atoms, 630 k-points): 48 s (bands at 190 k-points) and 57 s (bands at 320 k-points) on 4 vCPUs (Intel Xeon).", "r²SCAN single point with band energies (6 atoms, 630 k-points, bands at 465 k-points): 25 s on 16 vCPUs (Intel Xeon).", "BoltzTraP2, band interpolation and Boltzmann transport, 2 runs (6 atoms, 6 bands): 16 s (465 irreducible k-points) and 19 s (190 irreducible k-points) on 4 vCPUs (AMD EPYC).", "Together these used 16 vCPU-minutes."]}}